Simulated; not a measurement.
{"formula": "NiTeSe", "space_group": "Pmn2_1", "property": "band gap", "method": {"name": "HSE06, without phonons or spin–orbit coupling", "program": "dft", "known_error": "In our tests on 44 magnetic insulators of 3d metals, HSE06 missed the measured gap, mostly an edge of absorption, by 0.7 eV on average, and was usually too wide."}, "notes": ["Whether the gap is direct is judged in the zone of the magnetic cell, which is twice as large as the crystal's primitive cell and folds its bands.", "Spin–orbit coupling, which is left out, may narrow this gap.", "In our tests on 257 tellurides, it took 0.2 eV off the gap in the median, and up to 0.6.", "HSE06 can open a false gap in a magnetic chalcogenide, pnictide or intermetallic compound of V, Cr, Fe, Co or Ni that is really a metal, or make a real gap far too wide: in one of our tests three times the measured one.", "HSE06 with spin–orbit coupling isn't set up here for magnets.", "The remaining notes are on the crystal's structure and ground state.", "A non-collinear magnetic order, of which none was calculated, may be lower."], "caution": "The crystal's structure or ground state is in some doubt; see the notes after the results.", "structure": {"cell": {"a": 3.876, "b": 5.199, "c": 6.267}, "sites": [["Ni", "2a", 0, 0.2345, 0], ["Te", "2a", 0, 0.4526, 0.3785], ["Se", "2a", 0, 0.0467, 0.6249]], "relaxed_in": "r²SCAN", "starting_structure": "a calculated one from the Alexandria database"}, "values": {"band_gap_eV": 0.75, "gap_type": "indirect, but nearly direct", "least_direct_gap_eV": 0.78, "band_gap_with_spin_orbit_eV": null}, "ground_state": {"method": "r²SCAN", "program": "dft", "energy_above_hull_meV_per_atom": 47, "band_gap_eV": 0.0, "band_gap_with_spin_orbit_eV": 0.0, "magnetic_order": "antiferromagnetic"}, "notes_on_the_results": {"notes": ["The structure was relaxed as a metal's, since r²SCAN leaves it no gap.", "The remaining notes are on the crystal's structure and ground state.", "Another structure of this formula, one from the Materials Project in space group P3m1, lies 39 meV per atom below the crystal.", "Only some starts reach its moments, and DFT often gives such a metal moments that the real one lacks, so this one's may not be real.", "In its magnetic order, a distortion strains the crystal by up to 0.5% and shifts atoms by up to 0.05 Å, which is averaged out in the structure that is given.", "The ground state's bands, in r²SCAN, touch or overlap only slightly, and that functional can close a real gap.", "Spin–orbit coupling takes the ground state's density of states at the Fermi level from 0.07 to 0.11 per eV per atom."]}, "run_times": {"this_property": ["HSE06 single point with band energies, 3 runs (12 atoms, 72 k-points, spin-polarised): from 3.5 min (bands at 11 k-points) to 3.8 min (bands at 5 k-points) on 16 vCPUs (Intel Xeon), summing to 11 min.", "PBEsol+U single point, 6 runs (12 atoms, 12 k-points, spin-polarised): 15 to 22 s each on 4 vCPUs (Intel Xeon), summing to 1.9 min.", "PBEsol+U search for the lowest filling of the orbitals (12 atoms, 12 k-points, spin-polarised, light settings): 63 s on 4 vCPUs (Intel Xeon).", "Together these used 3.1 vCPU-hours."]}}